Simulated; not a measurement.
{"formula": "Pt3AuB", "space_group": "C2/m", "property": "optical response and colour of a metal", "method": {"name": "r²SCAN", "program": "dft", "known_error": "In our tests on 21 metals, its reflectance near 633 nm missed the measured one by 4 percentage points in the median, but by 19 to 28 in copper, TiN and AuAl₂, and in an earlier test by 38 in VN."}, "notes": ["The spectrum is that of independent particles, without local fields or spin–orbit coupling. The free electrons' damping isn't calculated, but taken as 0.1 eV. The transitions between bands are smeared by 0.1 eV, and their lifetimes, which would smooth peaks and dips, are left out.", "A reflectance is a flat surface's at normal incidence, and the colour is that of its mirror reflection in daylight. They and ε are means over polarisations. The film is free-standing and has that mean ε, and the sunlight is AM1.5G. The sphere is far smaller than the wavelength, and a value for a range is a mean over photon energy.", "r²SCAN puts the filled d bands of Au too high, so any transitions from them begin too low, in a true metal by some tenths of an eV.", "The lowest plasmon is taken as the first energy at which ε₁ rises through zero with an ε₂ under 2, or under 5 if that zero is sharp. The strongest peak of energy loss can lie far higher. Over 8 eV ε₁ often grazes zero, so the plasmon can be many eV wide, and another zero could have counted. Its energy hasn't been tested against measurement."], "values": {"unscreened_plasma_energy_of_free_electrons_eV": 6.05, "least_unscreened_plasma_energy_over_polarisations_eV": 5.33, "polarisation_of_plasmon_and_onset": "in the direction in which the crystal conducts best", "lowest_plasmon_eV": 21.96, "interband_onset_eV": null, "reflectance_percent": {"450 nm": 47, "550 nm": 59, "633 nm": 66, "650 nm": 67}, "permittivity_at_633_nm": {"ε1": -9.0, "ε2": 17}, "interband_ε2": {"0.5 eV": 71, "0.75 eV": 52, "1 eV": 33, "1.25 eV": 25, "1.5 eV": 20, "2 eV": 16, "3 eV": 11, "5 eV": 8.1}, "plasmonic_quality_−ε1/ε2_at_633_nm": 0.54, "colour_CIELAB": {"L*": 81, "a*": 1, "b*": 11, "C*": 11}, "sunlight_absorbed_by_an_opaque_piece_percent": 33, "daylight_through_a_10_nm_film_percent": 29, "width_of_hyperbolic_range_eV": 0.0, "absorption_of_a_small_sphere_in_water_um2_per_um3": {"400 to 700 nm": 21, "700 to 1350 nm": 4.1}, "mean_interband_ε2_from_800_to_2500_nm": 38}, "structure": {"cell": {"a": 5.595, "b": 9.791, "c": 5.509, "beta": 104.45}, "sites": [["Pt", "4i", 0.0617, 0, 0.2673], ["Pt", "8j", 0.1845, 0.2499, 0.7337], ["Au", "4i", 0.4361, 0, 0.736], ["B", "4g", 0, 0.1645, 0]], "relaxed_in": "r²SCAN", "starting_structure": "a calculated one from the Alexandria database"}, "ground_state": {"method": "r²SCAN", "program": "dft", "energy_above_hull_meV_per_atom": 0, "magnetic_order": "none"}, "notes_on_the_results": {"notes": ["The free electrons' plasma energy is 6.05 eV (6.4 along b, 6.4 perpendicular to the bc plane and 5.3 along c). The plasmon is given for light polarised in the direction in which the crystal conducts best. That polarisation's ε₁ first rises through zero at 3.37 eV, but with an ε₂ of 8.8 that is too damped to count as a plasmon. The lowest zero that is sharp, or has little loss, is the plasmon at 21.96 eV.", "For light polarised in the direction in which the crystal conducts best, the ε₂ of the transitions between bands is already over 1 at 0.3 eV, the lowest energy that is looked at, so no onset is given. A clear window, in which it stays under 1 just above the plasmon, is looked for only where the plasmon lies under 5 eV.", "At 633 nm, depending on the polarisation, the reflectance runs from 62 to 70%, a contrast of 8 points.", "The absorption of a small sphere of it in water has no strong, clear peak between 0.5 and 5 eV, but rises to 54 μm² per μm³ by 5 eV. The sphere's plasmon needs ε₁ near −3.5 and a small ε₂.", "From 2.85 eV to 4.47 eV, ε₁ is negative for one polarisation and positive for another, and that is the widest of several such stretches. But to count as hyperbolic it has to be larger in size than ε₂ in both, and no such range is 0.05 eV wide. Within that stretch it comes nearest at 3.84 eV, where ε is −2.7 + 7.6i perpendicular to the ab plane and 2.0 + 9.4i along a."]}, "run_times": {"this_property": ["r²SCAN single point with independent-particle optics (10 atoms, 432 k-points, 154 bands, k·p interpolation between the k-points): 88 s on 16 vCPUs (Intel Xeon)."]}}